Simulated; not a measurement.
{"material": "monolayer MoSSe (Se side down) on Al(100)", "family": "contacts to monolayer semiconductors", "design": {"channel": "Se-down-MoSSe", "contact": "Al", "face": "(100)"}, "system": "monolayer MoSSe (Se side down) on Al(100)", "channel": "MoSSe (Se side down)", "contact": "Al", "contact_structure": "fcc", "contact_face": "(100)", "method": "One unstrained sheet on a slab of the contact, relaxed in r²SCAN+rVV10 by our DFT code, with 0.1 eV of Gaussian smearing, from a structure that the learned potential PET-MAD had chosen and relaxed. The free sheet's HSE06 band edges, with spin–orbit shifts from r²SCAN in VASP, are placed by the electrostatic potential at the sheet's innermost atoms. The values are the cells' weighted mean.", "check_against_measurements": {"summary": "Against published spectra of 18 monolayers on clean conductors (such as those of Bruix et al.), hole barriers were 0.20 eV off (root mean square, and 0.64 at worst), and the change from one channel to another 0.13 eV off, while three monolayer transistors' electron barriers (Xing et al. and Liu et al.) were 0.16 to 0.63 eV under the calculated ones. The change from one contact to another is much less sure: in those spectra it was 0.23 eV off, no better than predicting no change (0.20), and in devices, mostly of thicker flakes that were calculated as one sheet, it was 0.34 eV off against 0.42, a gain that rests on one laboratory's series, with only 5 of 14 large calculated changes measured at half their size or more. One more measured contact gave no result, as its relaxation didn't settle. A later comparison, with one spectrum each of MoSSe, WSSe, PtTe₂, phosphorene, arsenene and PbI₂ (such as that of Sakano et al.), was worse: their hole barriers were 0.38 eV off (0.73 for phosphorene), and a change of channel 0.41 eV, against 0.73 for predicting none. Beyond those, only the dichalcogenides of Mo and W, PtSe₂, InSe and GaSe were compared. The other properties, the metallic compounds and most of the other contacts weren't.", "properties": {"electron barrier": {"bar": "missed, with an error of 0.23 eV in a change of contact in spectra, against 0.20 for predicting no change, though it met the bar in devices and, over all the spectra, for a change of channel", "least_change_taken_as_resolved": "0.45 eV"}, "hole barrier": {"bar": "missed, with an error of 0.23 eV in a change of contact in spectra, against 0.20 for predicting no change, though it met the bar in devices and, over all the spectra, for a change of channel", "least_change_taken_as_resolved": "0.45 eV"}}, "failed": {"a barrier's change between two contacts, against spectra": "an error in a change of 0.23 eV, against a bar of 0.40 and 0.20 for predicting no change, though it beat that against devices"}}, "limits": "This is an ideal, clean and static contact to an undoped sheet, unlike a metal that is evaporated straight onto one. The free sheet's edges are moved rigidly, which leaves out the contact's screening of the gap and the mixing of their states. Barriers read from transistors can be far lower. Only pure Fe, Co and Ni have spin, and no charge density wave is looked for, though a contact's free top layer can relax into one. The sheet can shift one thin slab's work function by up to about 0.3 eV.", "notes": ["its edges are moved with the potential at its middle, so once carriers enter a band that lies on one side, the barriers can be off by about 0.3 eV"], "definitions": "The electron barrier is the sheet's conduction edge less the Fermi level, and the hole barrier the Fermi level less its valence edge. The spacing is between the two facing planes of atoms. The work of separation parts the two without letting either relax.", "free_sheet": {"structure": "Janus 2H", "lattice_A": [3.237, 3.237], "ionisation_energy_eV": 5.588, "electron_affinity_eV": 3.641}, "values": {"electron_barrier_eV": 0.835, "hole_barrier_eV": 1.113, "work_function_of_slab_underside_eV": 4.418, "vacuum_level_change_on_adding_sheet_eV": 0.798, "rigid_work_of_separation_J_per_m2": 0.407, "spacing_between_outer_planes_A": 3.152}, "cells": [{"contact_thickness": "5 planes", "contact_strains": [0.0041, -0.0062], "area_A2": 63.51, "weight": 0.5, "values": {"electron_barrier_eV": 0.867, "hole_barrier_eV": 1.08, "work_function_of_slab_underside_eV": 4.46, "vacuum_level_change_on_adding_sheet_eV": 0.789, "rigid_work_of_separation_J_per_m2": 0.402, "spacing_between_outer_planes_A": 3.161}, "largest_force_eV_per_A": 0.012, "structure_from_learned_potential": {"cell_A": [[0.0, 5.606, 0.0], [-11.328, -2.803, 0.0], [0.0, 0.0, 28.584]], "symbols": ["Mo", "S", "Se", "Mo", "S", "Se", "Mo", "S", "Se", "Mo", "S", "Se", "Mo", "S", "Se", "Mo", "S", "Se", "Mo", "S", "Se", "Al", "Al", "Al", "Al", "Al", "Al", "Al", "Al", "Al", "Al", "Al", "Al", "Al", "Al", "Al", "Al", "Al", "Al", "Al", "Al", "Al", "Al", "Al", "Al", "Al", "Al", "Al", "Al", "Al", "Al", "Al", "Al", "Al", "Al", "Al", "Al", "Al", "Al", "Al", "Al"], "positions_A": [[-17.973, 1.375, 20.047], [-17.975, 3.24, 21.584], [-17.971, 3.242, 18.364], [-14.737, 1.372, 20.049], [-14.738, 3.242, 21.582], [-14.734, 3.239, 18.365], [-16.357, 4.176, 20.049], [-16.358, 6.045, 21.582], [-16.356, 6.042, 18.365], [-11.501, 1.371, 20.05], [-11.502, 3.243, 21.58], [-11.499, 3.238, 18.365], [-13.12, 4.178, 20.046], [-13.121, 6.043, 21.584], [-13.12, 6.045, 18.363], [-8.265, 1.371, 20.05], [-8.266, 3.243, 21.58], [-8.264, 3.238, 18.366], [-9.882, 4.179, 20.044], [-9.884, 6.043, 21.584], [-9.881, 6.047, 18.363], [0.006, 0.006, 15.185], [-2.83, 0.011, 15.166], [-5.662, 0.013, 15.142], [-8.492, 0.013, 15.13], [0.006, 2.815, 15.129], [-2.823, 2.816, 15.141], [-5.654, 2.814, 15.164], [-8.488, 2.81, 15.184], [-9.912, 1.402, 13.125], [-1.416, 4.204, 13.125], [-4.248, 4.204, 13.125], [-7.08, -1.402, 13.125], [-9.912, -1.402, 13.125], [-1.416, 1.402, 13.125], [-4.248, 1.402, 13.125], [-7.08, 1.402, 13.125], [-8.496, 0.0, 11.087], [0.0, 2.803, 11.087], [-2.832, 2.803, 11.087], [-5.664, 2.803, 11.087], [-8.496, 2.803, 11.087], [0.0, 0.0, 11.087], [-2.832, 0.0, 11.087], [-5.664, 0.0, 11.087], [-7.08, -1.402, 9.037], [-9.912, -1.402, 9.037], [-1.416, 1.402, 9.037], [-4.248, 1.402, 9.037], [-7.08, 1.402, 9.037], [-9.912, 1.402, 9.037], [-1.416, 4.204, 9.037], [-4.248, 4.204, 9.037], [-5.664, 2.803, 7.0], [-8.496, 2.803, 7.0], [0.0, 0.0, 7.0], [-2.832, 0.0, 7.0], [-5.664, 0.0, 7.0], [-8.496, 0.0, 7.0], [0.0, 2.803, 7.0], [-2.832, 2.803, 7.0]]}, "structure_after_dft": {"cell_A": [[0.0, 5.606, 0.0], [-11.328, -2.803, 0.0], [0.0, 0.0, 28.584]], "symbols": ["Mo", "S", "Se", "Mo", "S", "Se", "Mo", "S", "Se", "Mo", "S", "Se", "Mo", "S", "Se", "Mo", "S", "Se", "Mo", "S", "Se", "Al", "Al", "Al", "Al", "Al", "Al", "Al", "Al", "Al", "Al", "Al", "Al", "Al", "Al", "Al", "Al", "Al", "Al", "Al", "Al", "Al", "Al", "Al", "Al", "Al", "Al", "Al", "Al", "Al", "Al", "Al", "Al", "Al", "Al", "Al", "Al", "Al", "Al", "Al", "Al"], "positions_A": [[-17.969, 0.882, 20.034], [-17.97, 2.75, 21.558], [-17.968, 2.75, 18.336], [-14.732, 0.882, 20.036], [-14.734, 2.751, 21.558], [-14.731, 2.749, 18.336], [-16.353, 3.685, 20.035], [-16.352, 5.554, 21.558], [-16.354, 5.553, 18.336], [-11.496, 0.882, 20.038], [-11.497, 2.752, 21.557], [-11.496, 2.749, 18.337], [-13.116, 3.685, 20.034], [-13.116, 5.553, 21.559], [-13.117, 5.553, 18.336], [-8.261, 0.882, 20.037], [-8.26, 2.752, 21.557], [-8.262, 2.749, 18.337], [-9.879, 3.686, 20.034], [-9.879, 5.553, 21.559], [-9.878, 5.554, 18.336], [-0.007, -0.004, 15.206], [-2.851, -0.003, 15.19], [-5.682, -0.002, 15.164], [-8.504, -0.002, 15.146], [0.006, 2.801, 15.145], [-2.815, 2.8, 15.161], [-5.644, 2.799, 15.186], [-8.486, 2.799, 15.204], [-9.912, 1.402, 13.154], [-1.416, 4.204, 13.154], [-4.248, 4.204, 13.154], [-7.08, -1.402, 13.154], [-9.912, -1.402, 13.154], [-1.416, 1.402, 13.154], [-4.248, 1.402, 13.154], [-7.08, 1.402, 13.154], [-8.496, 0.0, 11.106], [0.0, 2.803, 11.106], [-2.832, 2.803, 11.106], [-5.664, 2.803, 11.106], [-8.496, 2.803, 11.106], [0.0, 0.0, 11.106], [-2.832, 0.0, 11.106], [-5.664, 0.0, 11.106], [-7.08, -1.402, 9.063], [-9.912, -1.402, 9.063], [-1.416, 1.402, 9.063], [-4.248, 1.402, 9.063], [-7.08, 1.402, 9.063], [-9.912, 1.402, 9.063], [-1.416, 4.204, 9.063], [-4.248, 4.204, 9.063], [-5.664, 2.803, 7.043], [-8.496, 2.803, 7.043], [0.0, 0.0, 7.043], [-2.832, 0.0, 7.043], [-5.664, 0.0, 7.043], [-8.496, 0.0, 7.043], [0.0, 2.803, 7.043], [-2.832, 2.803, 7.043]]}}, {"contact_thickness": "6 planes", "contact_strains": [0.0041, -0.0062], "area_A2": 63.51, "weight": 0.5, "values": {"electron_barrier_eV": 0.802, "hole_barrier_eV": 1.146, "work_function_of_slab_underside_eV": 4.376, "vacuum_level_change_on_adding_sheet_eV": 0.807, "rigid_work_of_separation_J_per_m2": 0.413, "spacing_between_outer_planes_A": 3.144}, "largest_force_eV_per_A": 0.013, "structure_from_learned_potential": {"cell_A": [[0.0, 5.606, 0.0], [-11.328, -2.803, 0.0], [0.0, 0.0, 30.57]], "symbols": ["Mo", "S", "Se", "Mo", "S", "Se", "Mo", "S", "Se", "Mo", "S", "Se", "Mo", "S", "Se", "Mo", "S", "Se", "Mo", "S", "Se", "Al", "Al", "Al", "Al", "Al", "Al", "Al", "Al", "Al", "Al", "Al", "Al", "Al", "Al", "Al", "Al", "Al", "Al", "Al", "Al", "Al", "Al", "Al", "Al", "Al", "Al", "Al", "Al", "Al", "Al", "Al", "Al", "Al", "Al", "Al", "Al", "Al", "Al", "Al", "Al", "Al", "Al", "Al", "Al", "Al", "Al", "Al", "Al"], "positions_A": [[-20.817, 4.159, 22.033], [-20.819, 6.024, 23.57], [-20.815, 6.025, 20.35], [-17.581, 4.156, 22.035], [-17.582, 6.025, 23.568], [-17.579, 6.022, 20.352], [-19.201, 6.96, 22.035], [-19.201, 8.828, 23.569], [-19.2, 8.826, 20.351], [-14.345, 4.155, 22.036], [-14.346, 6.026, 23.566], [-14.343, 6.021, 20.352], [-15.964, 6.962, 22.032], [-15.965, 8.827, 23.57], [-15.964, 8.829, 20.35], [-11.109, 4.155, 22.037], [-11.11, 6.026, 23.567], [-11.108, 6.021, 20.352], [-12.727, 6.963, 22.031], [-12.728, 8.827, 23.57], [-12.725, 8.83, 20.349], [0.004, 0.014, 17.119], [-2.827, 0.014, 17.119], [-5.657, 0.011, 17.132], [-8.488, 0.01, 17.156], [0.006, 2.812, 17.177], [-2.826, 2.811, 17.177], [-5.661, 2.812, 17.156], [-8.493, 2.814, 17.132], [-9.912, 1.402, 15.117], [-1.416, 4.204, 15.117], [-4.248, 4.204, 15.117], [-7.08, -1.402, 15.117], [-9.912, -1.402, 15.117], [-1.416, 1.402, 15.117], [-4.248, 1.402, 15.117], [-7.08, 1.402, 15.117], [-8.496, 0.0, 13.099], [0.0, 2.803, 13.099], [-2.832, 2.803, 13.099], [-5.664, 2.803, 13.099], [-8.496, 2.803, 13.099], [0.0, 0.0, 13.099], [-2.832, 0.0, 13.099], [-5.664, 0.0, 13.099], [-7.08, -1.402, 11.06], [-9.912, -1.402, 11.06], [-1.416, 1.402, 11.06], [-4.248, 1.402, 11.06], [-7.08, 1.402, 11.06], [-9.912, 1.402, 11.06], [-1.416, 4.204, 11.06], [-4.248, 4.204, 11.06], [-5.664, 2.803, 9.034], [-8.496, 2.803, 9.034], [0.0, 0.0, 9.034], [-2.832, 0.0, 9.034], [-5.664, 0.0, 9.034], [-8.496, 0.0, 9.034], [0.0, 2.803, 9.034], [-2.832, 2.803, 9.034], [-4.248, 1.402, 7.0], [-7.08, 1.402, 7.0], [-9.912, 1.402, 7.0], [-1.416, 4.204, 7.0], [-4.248, 4.204, 7.0], [-7.08, -1.402, 7.0], [-9.912, -1.402, 7.0], [-1.416, 1.402, 7.0]]}, "structure_after_dft": {"cell_A": [[0.0, 5.606, 0.0], [-11.328, -2.803, 0.0], [0.0, 0.0, 30.57]], "symbols": ["Mo", "S", "Se", "Mo", "S", "Se", "Mo", "S", "Se", "Mo", "S", "Se", "Mo", "S", "Se", "Mo", "S", "Se", "Mo", "S", "Se", "Al", "Al", "Al", "Al", "Al", "Al", "Al", "Al", "Al", "Al", "Al", "Al", "Al", "Al", "Al", "Al", "Al", "Al", "Al", "Al", "Al", "Al", "Al", "Al", "Al", "Al", "Al", "Al", "Al", "Al", "Al", "Al", "Al", "Al", "Al", "Al", "Al", "Al", "Al", "Al", "Al", "Al", "Al", "Al", "Al", "Al", "Al", "Al"], "positions_A": [[-20.814, 3.669, 22.003], [-20.814, 5.537, 23.527], [-20.812, 5.536, 20.305], [-17.577, 3.668, 22.004], [-17.577, 5.537, 23.526], [-17.575, 5.536, 20.305], [-19.197, 6.471, 22.004], [-19.196, 8.34, 23.526], [-19.198, 8.339, 20.305], [-14.341, 3.668, 22.006], [-14.341, 5.538, 23.526], [-14.34, 5.535, 20.306], [-15.96, 6.472, 22.003], [-15.96, 8.34, 23.527], [-15.961, 8.34, 20.305], [-11.105, 3.668, 22.006], [-11.104, 5.538, 23.525], [-11.106, 5.535, 20.306], [-12.723, 6.472, 22.002], [-12.723, 8.34, 23.528], [-12.722, 8.34, 20.305], [-0.007, -0.003, 17.13], [-2.829, -0.003, 17.129], [-5.652, -0.004, 17.145], [-8.481, -0.004, 17.173], [0.008, 2.798, 17.193], [-2.838, 2.798, 17.195], [-5.68, 2.799, 17.177], [-8.512, 2.8, 17.149], [-9.912, 1.402, 15.137], [-1.416, 4.204, 15.137], [-4.248, 4.204, 15.137], [-7.08, -1.402, 15.137], [-9.912, -1.402, 15.137], [-1.416, 1.402, 15.137], [-4.248, 1.402, 15.137], [-7.08, 1.402, 15.137], [-8.496, 0.0, 13.109], [0.0, 2.803, 13.109], [-2.832, 2.803, 13.109], [-5.664, 2.803, 13.109], [-8.496, 2.803, 13.109], [0.0, 0.0, 13.109], [-2.832, 0.0, 13.109], [-5.664, 0.0, 13.109], [-7.08, -1.402, 11.082], [-9.912, -1.402, 11.082], [-1.416, 1.402, 11.082], [-4.248, 1.402, 11.082], [-7.08, 1.402, 11.082], [-9.912, 1.402, 11.082], [-1.416, 4.204, 11.082], [-4.248, 4.204, 11.082], [-5.664, 2.803, 9.058], [-8.496, 2.803, 9.058], [0.0, 0.0, 9.058], [-2.832, 0.0, 9.058], [-5.664, 0.0, 9.058], [-8.496, 0.0, 9.058], [0.0, 2.803, 9.058], [-2.832, 2.803, 9.058], [-4.248, 1.402, 7.036], [-7.08, 1.402, 7.036], [-9.912, 1.402, 7.036], [-1.416, 4.204, 7.036], [-4.248, 4.204, 7.036], [-7.08, -1.402, 7.036], [-9.912, -1.402, 7.036], [-1.416, 1.402, 7.036]]}}], "notes_on_the_results": {"notes": ["the sheet is polar, so its ionisation energy and affinity are those of the side that faces the contact; on the free sheet's far side the vacuum level differs from that side's by +0.74 eV, in r²SCAN"]}, "run_times": ["starting structure from the learned potential PET-MAD, 2 runs (61 to 69 atoms): 56 to 60 s each on 16 vCPUs (AMD EPYC).", "r²SCAN+rVV10 relaxation in our DFT code, 2 runs (61 to 69 atoms): 395 to 910 s each on 16 vCPUs (AMD EPYC).", "r²SCAN+rVV10 single point in our DFT code (61 atoms): 118 s on 16 vCPUs (AMD EPYC).", "r²SCAN+rVV10 single points on the whole and its two parts in our DFT code, 2 runs (61 to 69 atoms): 105 to 124 s each on 16 vCPUs (AMD EPYC, Intel Xeon).", "r²SCAN+rVV10 single point in our DFT code (69 atoms): 45 s on 60 vCPUs (AMD EPYC)."]}